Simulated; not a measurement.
{"material": "amorphous Sn₆₇Ge₁₈Zn₉Al₆ oxide", "nominal_atomic_percent": {"Al": 2.08, "Ge": 6.25, "O": 65.28, "Sn": 23.26, "Zn": 3.12}, "how_its_cells_were_made": "The learned potential PET-MAD-S 1.6 cooled 6 melts of about 99 atoms (starting temperature 2900 to 3700 K) at 63 to 82 K/ps, with its pressure corrected to DFT's, to 45% of their starting temperature, and then to 300 K in a few ps. VASP, in r²SCAN+rVV10 without spin, then relaxed each glass's atoms and volume at 0 K. Springs kept the hot anions from pairing. So fast a quench leaves more disorder than a real glass has, and the composition may really crystallise or unmix.", "cell": "Number 4 of 6. One cell's values scatter about the glass's.", "atoms_in_the_cell": {"Al": 2, "Ge": 6, "O": 64, "Sn": 23, "Zn": 3}, "structure": {"method": "A learned potential's quench, last relaxed in r²SCAN+rVV10 by our DFT code.", "cubic_cell_side_angstrom": 10.639, "positions_angstrom": {"Al": [[0.69, 7.09, 3.23], [6.16, 4.62, 3.45]], "Ge": [[3.4, 9.03, 0.28], [5.37, 5.25, 8.53], [8.59, 5.94, 3.88], [5.8, 1.8, 3.66], [6.63, 2.16, 1.09], [6.9, 9.12, 7.41]], "O": [[7.86, 4.99, 2.52], [5.15, 5.71, 2.28], [9.38, 5.33, 8.27], [7.86, 10.46, 6.9], [9.7, 10.57, 9.21], [3.49, 1.37, 7.36], [6.72, 8.15, 5.94], [9.75, 5.6, 0.27], [7.15, 1.23, 2.56], [0.51, 7.85, 1.59], [0.61, 1.77, 7.91], [1.34, 6.82, 7.73], [6.85, 5.57, 9.63], [6.1, 0.24, 4.69], [5.24, 9.75, 7.54], [2.15, 9.58, 7.93], [5.13, 8.08, 3.97], [9.24, 7.81, 6.83], [10.6, 2.94, 0.12], [2.75, 2.25, 9.93], [6.16, 2.0, 7.3], [8.14, 2.95, 0.7], [5.05, 8.14, 0.15], [3.01, 9.11, 2.05], [1.91, 3.75, 3.91], [3.12, 10.48, 5.08], [4.78, 6.74, 7.68], [1.77, 10.01, 0.04], [4.37, 1.02, 2.71], [1.85, 1.06, 2.21], [0.35, 7.11, 5.01], [8.65, 7.72, 3.81], [9.07, 2.36, 5.99], [6.81, 3.17, 4.53], [6.51, 9.38, 2.14], [8.72, 10.16, 4.29], [4.53, 5.01, 4.51], [9.19, 4.96, 5.29], [2.44, 6.83, 3.44], [0.59, 4.25, 6.72], [3.31, 3.41, 1.64], [4.16, 3.98, 8.44], [0.02, 10.28, 6.45], [7.63, 7.49, 0.63], [5.28, 2.31, 0.0], [2.16, 5.54, 1.13], [4.44, 2.22, 4.9], [3.44, 7.71, 5.82], [7.34, 0.62, 10.61], [0.94, 9.13, 3.77], [6.43, 4.99, 7.04], [10.3, 5.59, 3.01], [10.29, 7.8, 9.61], [1.17, 1.67, 5.15], [4.46, 5.6, 10.18], [1.4, 4.88, 9.42], [9.85, 2.83, 3.18], [7.32, 8.46, 8.98], [8.86, 2.49, 8.69], [4.41, 10.46, 10.62], [6.87, 5.9, 4.52], [5.77, 3.2, 2.39], [9.83, 0.23, 1.52], [2.66, 7.72, 9.88]], "Sn": [[1.81, 0.56, 6.77], [9.92, 8.85, 5.23], [3.03, 4.19, 10.36], [6.96, 9.1, 3.98], [8.59, 6.74, 9.57], [3.5, 1.41, 0.91], [9.39, 0.91, 7.44], [9.57, 4.15, 1.63], [5.27, 6.65, 5.54], [0.93, 6.61, 10.6], [5.92, 6.4, 0.67], [2.74, 1.79, 3.88], [3.19, 5.05, 2.91], [2.99, 7.78, 7.77], [9.29, 1.36, 10.53], [10.42, 6.18, 6.72], [7.34, 3.35, 6.42], [3.19, 8.67, 4.04], [0.0, 3.62, 8.69], [6.67, 9.39, 0.23], [4.97, 0.67, 6.27], [0.06, 3.41, 4.95], [0.92, 9.88, 1.85]], "Zn": [[0.61, 9.43, 9.14], [4.63, 2.13, 8.76], [9.01, 1.05, 3.17]]}}, "density": {"method": "The volume that VASP's r²SCAN+rVV10 gave after the learned potential's quench.", "known_error": "It was 4% from the measured density (root mean square) in 45 oxide glasses and dense films.", "g_per_cm3": 6.12}, "thermal_conductivity": {"method": "Calculated by the harmonic theory of Allen and Feldman, in r²SCAN+rVV10 without spin, by our plane-wave PAW DFT code. That relaxed the cell's atoms again at its volume, to 0.003 eV/Å, and found its force constants by perturbation theory, at 500 eV and Γ. They were interpolated to 4×4×4 wavevectors, with the long-ranged forces of the Born charges. A mode's diffusivity sums its couplings to the others by the heat flux, and we gave that sum's delta function a Gaussian's standard deviation of 1.2 meV, which is four spacings of the lower half of the modes. The modes have Bose–Einstein statistics, and the structure is frozen at every temperature. Anharmonicity, the long free paths of sound waves, any electrons' heat and a film's interfaces are left out.", "known_error": "It usually reads low, and it failed its check on films. For about 55 bulk oxide glasses at room temperature, it gave a median 0.8 of the measured value, and 0.65 to 1.1 for eight in ten. About a quarter of those were measured as diffusivities, which we multiplied by our own heat capacities. For 19 oxide and nitride films the median was 0.8 too, but that range was 0.5 to 1.6, and it predicted the changes between one laboratory's films no better than assuming none. In–Zn and In–Ga–Zn oxides read 0.45 to 0.75, and no oxide of Hf or Zr could be checked. Other temperatures are nearly unchecked, and the cold values can be much lower still, as Si₃N₄'s was at 100 K.", "at_300_k_w_per_m_k": 0.769, "along_x_y_and_z_at_300_k_w_per_m_k": [0.769, 0.762, 0.776], "by_temperature_w_per_m_k": {"100 K": 0.396, "150 K": 0.54, "200 K": 0.644, "250 K": 0.717, "300 K": 0.769, "400 K": 0.834, "500 K": 0.87, "600 K": 0.892}}, "dielectric_response": {"method": "Perturbation theory in r²SCAN+rVV10 by our DFT code, on a shifted 2×2×2 mesh, with the ions' part from the harmonic modes at Γ. One soft mode can dominate that part in a cell.", "known_error": "These weren't themselves checked against measurements. In 356 oxide cells both constants were a median 2% above those of a method in VASP, whose static constant erred by about 25% against measured oxides. That one was 1.6 to 1.8 times too high for five of nine films with much La or Zr, and only 0.4 to 0.6 of the four highest measured constants, those of Nb₂O₅, SrTa₂O₆, LaLuO₃ and a bismuth borate.", "electronic_dielectric_constant": 4.12, "static_dielectric_constant": 12.9, "mean_born_charges_e": {"Al": 2.97, "Ge": 3.68, "O": -2.03, "Sn": 4.13, "Zn": 2.29}}, "run_times": ["r²SCAN+rVV10 relaxation, perturbation theory with a field and Allen–Feldman sums in our DFT code (98 atoms): 675 s on 16 vCPUs (AMD EPYC)."]}